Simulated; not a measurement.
{"film": "amorphous In–Ga–Zn oxide (In:Ga:Zn = 1:1:2)", "defect": "an oxygen vacancy", "method": "Plane-wave PAW DFT in VASP 6.6.1, with the potentials In_d, Ga_d_GW, Zn, O and H, at 450 eV, in a periodic amorphous cell of about 72 metal atoms, made self-consistent at the one k-point (¼, ¼, ¼). Each run begins with a rough one in PBEsol, which in a charged cell gives a BRMIX warning, as it starts from neutral atoms. Every run is a single point at a structure that r²SCAN relaxed in our DFT code, in a cell that a learned potential had quenched. A defect's structure is a minimum from a search about one site. It needn't be the lowest there, nor its charge the stable one. The cell has one defect for about 100 O, and a uniform background cancels any charge. Its O are matched to the perfect film's by the least movement, which also names any vacant site, and a distance from the defect is from the nearest of that site and its H. r²SCAN and LAK are meta-GGAs, and HSE06 is a screened hybrid. A shift is a core electron's binding energy, as XPS sees it, less its element's mean in the perfect cell. An initial-state shift has no hole, and is that of the depth of r²SCAN's 1s level, for the metals too. A shift with the hole comes from the cost in total energy of taking an electron from one atom's O 1s, In 3d, Ga 2p or Zn 2p shell and out of the cell, while the valence electrons relax, without spin, and the atoms and the other core electrons are held. That cost less the 1s level's depth is set against its mean over eight O, or two atoms of that metal, drawn at random from the perfect cell, and the difference is added to the initial-state shift. A defect's cell is aligned with the perfect one on the levels of the half of the atoms that lie furthest from the defect. The atoms described are any hydroxyl's O, the nearest metal to any H on metal and, where electrons are trapped, the nearby metal or pair of metals whose spheres gain most s electrons in r²SCAN. Beside an H, those must also match the metals that hold the electrons in our DFT code. If that leaves no O or no metal, the most changed one is added, which is that within 4 Å whose 1s level the defect moves most, up or down. In, Ga and Zn count as bonded to O within 2.65, 2.35 and 2.5 Å, and to H within 2.45, 2.2 and 2.25, and H to O within 1.3.", "film's_making": "The film is modelled by 8 cubic, periodic and stoichiometric cells of 162 atoms, with no surface and no hydrogen of their own. A learned potential cooled each from a melt, at 30 K/ps from 1,900 to 700 K, at no pressure. Most compositions were cooled more slowly, but those like this one then tend to crystallise. r²SCAN relaxed the cells to zero pressure, though a cube keeps a shear stress of about 1 GPa, and aged them: it put a vacancy (neutral, and +2) or a proton at each O, or a hydride beside each metal atom, relaxed, undid that and relaxed again, and kept any form that was over 0.04 eV lower with no O–O or metal–metal bond. A wider search can still find lower ones. A sputtered or ALD film isn't made so, and its structure may differ.", "known_errors": "An initial-state shift can have the wrong sign beside a defect: in our first 450 or so defects, r²SCAN's hole added 0.4 to 1.0 eV at a hydroxyl, and took 0.3 to 1.0 eV from a metal with trapped electrons, 0.2 ± 0.1 from a hydride's metal and 0.1 ± 0.2 from an O beside a vacancy. Beside a charged defect that was alone, with no free carriers, the shifts would be roughly 0.2 eV higher for each positive charge and lower for each negative one, which can be 100% of them, and that isn't added. The few drawn atoms leave the zero of the shifts with a hole unsure by about 0.04 eV, or 8% of a shift of 0.5 eV. In five defects' cells, a cutoff of 600 eV or four k-points moved r²SCAN's shifts by at most 0.01 eV, or 2% of their mean size. Between gases, such shifts were within about 5% of those of PySCF with all electrons, though each metal had only two or three gases. No larger cell was tried, and no second code has repeated a film.", "lab_check": "Against hydroxyls' measured O 1s shifts in eight crystalline hydroxides and oxyhydroxides, r²SCAN's were 14% (0.16 eV) off on average, mostly too small, which passes our bar of 25%. LAK's and HSE06's were 12% off. In amorphous InGaZnO₄, ZnGa₂O₄ and ZnAl₂O₄, seven separations of O 1s from a metal's line, less the same in that metal's own oxide, were 92% (0.23 eV) off in r²SCAN, which misses that bar, though the sources themselves scatter by 0.1 to 0.3 eV. The shifts of metal–metal bonds in GaSe and InSe had the right sign and were 33% too small, but are too few for a test. No shift at a vacancy or a hydride was checked.", "series": "XPS shifts: oxygen vacancies in amorphous In–Ga–Zn oxide (In:Ga:Zn = 1:1:2)", "cell": {"name": "cell 6, site 122", "atoms_with_no_defect": "In18 Ga18 Zn36 O90", "side_Å": 12.8, "film's_density_g/cm³": 5.67}, "charge": "0", "metals_about_the_vacant_site_in_the_perfect_film": "In2Zn2", "atoms_within_4_Å_of_the_defect_or_described_below,_by_their_numbers_in_this_cell,_xyz_in_Å": "the vacant site: 0.00 0.00 0.00; Zn 51: -1.24 0.99 -0.57; In 8: 1.11 1.46 0.81; In 5: -0.76 -0.78 1.83; Zn 37: 1.46 -1.90 -0.06; O 75: 2.49 -0.18 -0.02; O 80: -2.53 0.12 0.87; O 87: -2.07 -0.14 -1.93; O 100: -0.02 -2.60 1.19; O 118: 1.19 -0.38 2.59; In 12: -0.91 -1.75 -2.46; O 96: 0.62 -2.84 -1.50; O 103: -1.43 2.78 -1.11; O 94: -0.57 2.05 2.66; O 114: -2.12 -2.79 -0.79; Zn 68: -3.29 -1.52 0.05; O 128: 1.91 3.36 0.18; In 3: 3.27 -0.85 1.93", "about_this_form": ["In r²SCAN this form's highest filled level lies 0.3 to 0.7 eV under the conduction edge. "], "atoms": [{"line": "O 1s of atom 103", "is": "the most changed O within 4 Å", "neighbours_(and_how_many_O_each_metal_has)": "Zn at 1.88 Å (3 O), Zn at 1.93 Å (5 O), Zn at 1.94 Å (4 O)", "from_the_defect_Å": 3.32, "in_the_perfect_film": "Zn at 1.89 Å (4 O), Zn at 2.04 Å (5 O), Zn at 2.09 Å (4 O), Zn at 2.10 Å (4 O)", "moved_from_there_Å": 0.28, "initial-state_shift_in_r²SCAN_eV": -0.95, "of_which_the_change_from_the_perfect_film_eV": -0.95, "shift_with_the_hole_eV": {"r²SCAN": -1.13, "LAK": -1.17, "HSE06": -1.23}}, {"line": "In 3d of atom 8", "is": "a metal with a share of the trapped electrons", "neighbours": "O at 2.16, 2.19, 2.30, 2.56 and 2.57 Å; nearest metal Zn at 2.77 Å", "from_the_defect_Å": 2.01, "in_the_perfect_film": "O at 2.12, 2.13, 2.15, 2.21, 2.34 and 2.35 Å; nearest metal Zn at 2.96 Å", "moved_from_there_Å": 0.3, "s_electrons_gained_in_r²SCAN": 0.12, "initial-state_shift_in_r²SCAN_eV": 0.49, "of_which_the_change_from_the_perfect_film_eV": 0.38, "shift_with_the_hole_eV": {"r²SCAN": -0.14, "LAK": -0.16, "HSE06": -0.21}}], "other_atoms_within_4_Å": {"columns": "the atom (and its neighbours), its distance from the defect in Å, its initial-state shift in r²SCAN, and the change in that from the perfect film, in eV", "rows": ["Zn 51 (3 O, was 4 O) 1.69 0.50 0.68", "In 5 (4 O, was 5 O) 2.13 0.75 0.27", "Zn 37 (4 O) 2.40 0.88 0.25", "O 75 (In2Zn2) 2.50 0.65 0.16", "O 80 (InGaZn2) 2.68 0.52 0.16", "O 87 (In2Zn) 2.84 -0.20 -0.04", "O 100 (InGaZn2) 2.86 0.23 0.21", "O 118 (In4) 2.88 -0.34 -0.01", "In 12 (5 O) 3.16 -0.04 -0.02", "O 96 (InZn3) 3.28 0.42 0.09", "O 94 (In2Zn2) 3.41 0.05 -0.29", "O 114 (In2Zn2) 3.59 -0.21 -0.03", "Zn 68 (4 O) 3.62 0.16 0.02", "O 128 (In2Zn2) 3.87 -0.46 -0.04", "In 3 (6 O) 3.89 0.44 0.14"]}, "initial-state_shifts_in_r²SCAN_of_the_cell's_89_O": {"mean_change_from_the_perfect_film_of_the_10_within_4_Å_eV": -0.08, "greatest_eV": {"here": 1.32, "at_the_same_sites_in_the_perfect_film": 1.36}, "number_over_+0.8_eV": {"here": 3, "at_the_same_sites_in_the_perfect_film": 3}}, "mean_seconds_for_one_hole_on_16_vCPUs,_with_the_last_two_starting_from_r²SCAN's_orbitals": {"the start in PBEsol": 232, "r²SCAN": 384, "LAK": 534, "HSE06": 2617}, "run_times": ["r²SCAN ground state, with core levels and field gradients, in VASP, 2 runs (161 to 162 atoms): 575 to 764 s each on 16 vCPUs (AMD EPYC, Intel Xeon).", "single points with a core hole in r²SCAN, then LAK, then HSE06, in VASP, 2 runs (161 atoms): 3,233 to 4,300 s each on 16 vCPUs (AMD EPYC, Intel Xeon).", "LAK ground state, with core levels and field gradients, in VASP (161 atoms): 937 s on 16 vCPUs (AMD EPYC).", "HSE06 ground state, with core levels and field gradients, in VASP (161 atoms): 2,633 s on 16 vCPUs (Intel Xeon)."]}